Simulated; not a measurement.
{"subject": "Segregation of Ti to the coincidence interface of Ir(111) with Ti-terminated TiN(111)", "series": ["Guests at the coincidence interface of Ir(111) with Ti-terminated TiN(111), in which the guest changes", "Ti at the interfaces of Ir (fcc), in which the other material or the faces that meet changes"], "method": "Plane-wave PAW r²SCAN, at a cutoff of 570 eV, with no spin–orbit coupling, zero-point energy or entropy. The periodic cell has 187 sites and one guest for every 1.02 nm² of the interface, 10.9 Å from its images. Its size is fixed, and its second interface, whose atoms are held, is 13.4 Å away across the Ir. The learned potential PET-MAD proposed forms at the interface from 27 starts. r²SCAN relaxed 7 of those forms, mostly the likeliest to be lowest. The perfect crystal, in a cell of 108 sites, was searched likewise. The starts had the guest both on sites and in holes, and an atom that it replaces goes to the perfect crystal. A guest beside a vacancy wasn't tried, and a large one may lie lower there. Nor was it tried on the sites of the TiN or inside that, where it may lie lower. Relaxations ran to 0.015 eV/Å, looser than the program's default, on 4 k-points with a Gaussian smearing of 0.25 eV. Each energy is a single point on 25 k-points, at a smearing of 0.15 eV, with a search for lower electronic states, extrapolated to no smearing. In those the program solves a few k-points and interpolates to the rest, which isn't its default, and the search's trials take a coarser mesh. The other cells' meshes are about as dense. The other methods are such single points on r²SCAN's lowest structures, scaled to their own volume of Ir: PBEsol (480 eV, lengths × 0.9959) and RPBE (480 eV, lengths × 1.011). Neighbours are an element's atoms up to 1.25 times as far as its nearest. A segregation energy is a form's energy less that of the guest's lowest form in the perfect crystal, so a negative one means that the interface binds it. Whether the guest would dissolve or precipitate isn't tested.", "known_errors": "In our tests on 6 cases at interfaces, twice the area moved the lowest segregation energy by 0.04 eV on average (8% of the mean size, and at most 0.11 eV), and the change in the work of separation by 0.07 eV on average (8% of the mean size, and at most 0.18 eV). Harder searches on other potentials found a form over 0.05 eV lower, in the bulk or at the interface, in none of 20 random cases, and on the faces in 4 of 20. None of those tests had a compound wire or SiO2. ", "lab_check": "Too few measurements could be compared to pass or fail our segregation energies at interfaces. Against the only one, a loosely measured enthalpy at Al's interface with Al₂O₃, r²SCAN bound the guest too weakly, by 57% of the measured size.", "clean_interface": {"method": "r²SCAN", "surface_cells_of_wire_and_partner": [16, 13], "angle_between_their_shortest_lattice_vectors_deg": 13.9, "wire_strain_percent": 0, "partner_principal_strains_percent": [0.8, 0.8], "wire_thickness_A": 13.4, "partner_thickness_A": 9.4, "wire_atoms_in_a_full_layer": 16, "wire_atoms_added_at_the_interface": 0, "wires_outer_layers": [{"atoms": 16, "spacing_from_the_partners_first_layer_A": 2.2}], "pairs_across_the_interface": {"Ir-N": {"shortest_A": 3.36}, "Ir-Ti": {"shortest_A": 2.41, "within_3.61_A": {"pairs_per_nm2": 46.9, "mean_A": 2.88}}}, "work_of_separation_J_m2": 5.85, "work_of_parting_one_layer_within_the_wire_J_m2": 3.65, "found_by": "learned potentials' searches over translations and the number of the wire's atoms, with the lowest forms relaxed in r²SCAN. The orientation and termination were chosen, and the interface was kept sharp."}, "in_the_perfect_crystal": [{"form": "in place of Ir", "r²SCAN": {"site_without_the_guest": {"neighbours": "12 Ir at a mean 2.72 Å", "Voronoi_volume_A3": 14.2}, "guest_to_neighbours_A": {"Ir": [2.7, 2.7, 2.7, 2.7, 2.7, 2.7, 2.7, 2.71, 2.71, 2.71, 2.71, 2.71]}, "guest_Voronoi_volume_A3": 14.0, "largest_move_of_the_host_A": 0.03, "guest_Bader_charge_e": 1.62, "guest_Hirshfeld_moment_muB": 0.0}, "PBEsol": {"guest_Hirshfeld_moment_muB": 0.0}, "RPBE": {"guest_Hirshfeld_moment_muB": 0.0}}], "at_the_interface": [{"form": "in place of Ir, 3.4 Å from the plane", "such_places_per_nm2": 2.93, "r²SCAN": {"site_without_the_guest": {"neighbours": "12 Ir at a mean 2.73 Å", "Voronoi_volume_A3": 14.3}, "guest_to_neighbours_A": {"Ir": [2.69, 2.69, 2.69, 2.7, 2.71, 2.71, 2.72, 2.73, 2.73, 2.74, 2.77, 2.77]}, "guest_Voronoi_volume_A3": 14.2, "largest_move_of_the_host_A": 0.03, "guest_Bader_charge_e": 1.61, "guest_Hirshfeld_moment_muB": 0.0, "segregation_energy_eV": 0.18}, "PBEsol": {"guest_Hirshfeld_moment_muB": 0.0}, "RPBE": {"guest_Hirshfeld_moment_muB": 0.0}}, {"form": "in place of Ir, 3.4 Å from the plane", "such_places_per_nm2": 2.93, "r²SCAN": {"site_without_the_guest": {"neighbours": "12 Ir at a mean 2.73 Å", "Voronoi_volume_A3": 14.4}, "guest_to_neighbours_A": {"Ir": [2.68, 2.69, 2.7, 2.7, 2.71, 2.74, 2.74, 2.74, 2.75, 2.76, 2.76, 2.76]}, "guest_Voronoi_volume_A3": 14.3, "largest_move_of_the_host_A": 0.03, "guest_Bader_charge_e": 1.61, "guest_Hirshfeld_moment_muB": 0.0, "segregation_energy_eV": 0.23}}, {"form": "in place of Ir, 3.4 Å from the plane", "such_places_per_nm2": 2.93, "r²SCAN": {"site_without_the_guest": {"neighbours": "12 Ir at a mean 2.72 Å", "Voronoi_volume_A3": 14.3}, "guest_to_neighbours_A": {"Ir": [2.64, 2.68, 2.68, 2.7, 2.71, 2.72, 2.73, 2.73, 2.74, 2.74, 2.75, 2.8]}, "guest_Voronoi_volume_A3": 14.2, "largest_move_of_the_host_A": 0.05, "guest_Bader_charge_e": 1.61, "guest_Hirshfeld_moment_muB": 0.0, "segregation_energy_eV": 0.27}}, {"form": "in place of Ir, 3.4 Å from the plane", "such_places_per_nm2": 2.93, "r²SCAN": {"site_without_the_guest": {"neighbours": "12 Ir at a mean 2.72 Å", "Voronoi_volume_A3": 14.3}, "guest_to_neighbours_A": {"Ir": [2.68, 2.68, 2.7, 2.7, 2.71, 2.71, 2.72, 2.73, 2.73, 2.73, 2.75, 2.75]}, "guest_Voronoi_volume_A3": 14.1, "largest_move_of_the_host_A": 0.04, "guest_Bader_charge_e": 1.61, "guest_Hirshfeld_moment_muB": 0.0, "segregation_energy_eV": 0.27}}, {"form": "in place of Ir, 3.4 Å from the plane", "such_places_per_nm2": 2.93, "r²SCAN": {"site_without_the_guest": {"neighbours": "12 Ir at a mean 2.74 Å", "Voronoi_volume_A3": 14.5}, "guest_to_neighbours_A": {"Ir": [2.68, 2.7, 2.71, 2.71, 2.73, 2.73, 2.74, 2.74, 2.75, 2.75, 2.76, 2.78]}, "guest_Voronoi_volume_A3": 14.4, "largest_move_of_the_host_A": 0.03, "guest_Bader_charge_e": 1.61, "guest_Hirshfeld_moment_muB": 0.0, "segregation_energy_eV": 0.28}}, {"form": "in place of Ir, 3.4 Å from the plane (the tightest site)", "such_places_per_nm2": 0.98, "r²SCAN": {"site_without_the_guest": {"neighbours": "12 Ir at a mean 2.71 Å", "Voronoi_volume_A3": 14.0}, "guest_to_neighbours_A": {"Ir": [2.66, 2.66, 2.67, 2.67, 2.68, 2.68, 2.72, 2.72, 2.72, 2.74, 2.74, 2.74]}, "guest_Voronoi_volume_A3": 13.9, "largest_move_of_the_host_A": 0.03, "guest_Bader_charge_e": 1.6, "guest_Hirshfeld_moment_muB": 0.0, "segregation_energy_eV": 0.3}}, {"form": "in place of Ir, 1.1 Å from the plane (the roomiest site)", "such_places_per_nm2": 2.93, "r²SCAN": {"site_without_the_guest": {"neighbours": "2 Ti at a mean 2.67 Å, 9 Ir at a mean 2.74 Å and 3 N at a mean 3.92 Å", "Voronoi_volume_A3": 14.8}, "guest_to_neighbours_A": {"Ir": [2.59, 2.61, 2.63, 2.65, 2.66, 2.73, 2.76, 2.76, 2.81], "Ti": [2.75, 2.99, 3.4]}, "guest_Voronoi_volume_A3": 14.8, "largest_move_of_the_host_A": 0.07, "guest_Bader_charge_e": 1.43, "guest_Hirshfeld_moment_muB": 0.0, "segregation_energy_eV": 1.58}}], "lowest_form": {"segregation_energy_eV": {"r²SCAN": 0.18, "PBEsol": 0.14, "RPBE": 0.15}, "agreement": "The methods agree on the sign. In r²SCAN, PBEsol and RPBE the guest prefers the bulk. They span 0.04 eV, or 22% of the largest."}, "cohesion": {"method": "The cell is parted between its two materials by 13 Å of vacuum, with a dipole correction, and relaxed. The change in the work of separation is the guest's energy on the faces less that in its lowest form at the interface (Rice and Wang's measure), so a positive one strengthens it and a negative one embrittles it. This is ideal brittle parting, with no plasticity, and it matters only as far as the guest gathers there. r²SCAN relaxed 3 of the potential's forms on the faces. The two materials stay joined at the cell's second interface.", "lab_check": "This sort missed its lab check, of the sign of a guest's effect on adhesion. With the guest in the lowest form that counted on either face, r²SCAN (in some cases r²SCAN+rVV10) had the right sign in 12 of 13 cases where it lowers a measured adhesion, and in 6 of 11 where it raises one (3 of 11 before we found values on oxides' faces unsound, and stopped counting them). With the guest kept on the wire's face those were 9 of 13 and 9 of 11. Most of the measurements are loose, and a bare face can be far more reactive than a real one.", "doubts": ["Some of these results are doubtful; see the notes after them."], "with_the_guest_on_the_face_of_the_wire": {"form": "in place of Ir, 2.1 Å beneath the outermost plane of the face of Ir", "r²SCAN": {"site_without_the_guest": {"neighbours": "12 Ir at a mean 2.71 Å", "Voronoi_volume_A3": 14.0}, "guest_to_neighbours_A": {"Ir": [2.61, 2.61, 2.61, 2.7, 2.7, 2.7, 2.7, 2.7, 2.7, 2.76, 2.76, 2.76]}, "guest_Voronoi_volume_A3": 13.8, "largest_move_of_the_host_A": 0.03, "guest_Bader_charge_e": 1.62, "guest_Hirshfeld_moment_muB": 0.0, "change_in_work_function_eV": -0.05, "segregation_energy_eV": -0.31}, "PBEsol": {"guest_Hirshfeld_moment_muB": 0.0}, "RPBE": {"guest_Hirshfeld_moment_muB": 0.0}, "change_in_work_of_separation_eV_per_guest": {"r²SCAN": -0.49, "PBEsol": -0.42, "RPBE": -0.43}}, "with_the_guest_on_the_face_of_the_other_material": {"form": "added, 2.0 Å beyond the outermost plane of the face of TiN", "r²SCAN": {"guest_to_neighbours_A": {"Ti": [2.69, 2.69, 2.7], "N": [3.65, 3.66, 3.66]}, "largest_move_of_the_host_A": 0.06, "guest_Bader_charge_e": -0.05, "guest_Hirshfeld_moment_muB": 1.99, "change_in_work_function_eV": -0.77}, "PBEsol": {"guest_Hirshfeld_moment_muB": 1.67}, "RPBE": {"guest_Hirshfeld_moment_muB": 1.8}}, "notes_on_the_results": {"doubts": ["In r²SCAN, PBEsol and RPBE, on the faces, the cell without the guest is magnetic, and the guest can change its moments.", "The clean Ir parts more easily within itself, so this isn't where the joint would break, and its own atoms may also gain by staying on the other face."]}}, "structure": {"about": "The lowest form at the interface, relaxed in r²SCAN, in Å, from the guest outwards. The interface is normal to z.", "cell": [[10.875, 0.0, 0.0], [-5.437, 9.418, 0.0], [5.437, -3.139, 22.777]], "atoms": "Ti 0.00 0.00 0.00; Ir 2.69 0.00 -0.04; Ir 1.31 2.35 -0.05; Ir -1.35 -2.33 -0.07; Ir -1.38 2.32 -0.05; Ir 1.32 0.77 -2.23; Ir -1.31 -0.79 2.23; Ir -2.72 -0.01 -0.04; Ir 1.38 -2.35 -0.08; Ir -1.37 0.76 -2.24; Ir -0.01 -1.56 -2.25; Ir -0.02 1.58 2.28; Ir 1.41 -0.83 2.24; Ir 0.04 -3.16 2.09; Ir 2.66 1.63 2.23; Ir -0.03 3.12 -2.25; Ir 2.71 -1.57 -2.26; Ir -2.78 1.52 2.23; Ir -2.73 -1.57 -2.26; Ti 0.34 -0.10 4.41; Ir -2.69 -3.07 2.22; Ir 4.01 2.37 -0.06; Ir -0.03 4.68 -0.03; Ir -1.44 3.87 2.24; Ir 4.04 0.78 -2.26; Ir 2.68 3.14 -2.27; Ir -4.09 -2.34 -0.03; Ir 4.06 -2.38 -0.03; Ir -4.12 2.31 -0.07; Ir -2.74 3.11 -2.27; Ir 4.06 -0.83 2.28; Ir -1.38 -3.92 -2.28; Ir 1.34 -3.93 -2.28; Ir 1.34 -0.79 -4.48; Ir -0.02 1.56 -4.48; Ir -1.38 -0.77 -4.47; Ir -4.10 0.77 -2.27; Ir 1.32 3.98 2.25; Ir 2.73 -3.22 2.22; Ir -4.13 -0.77 2.29; Ti -1.65 2.06 4.43; Ti -2.58 -0.85 4.41; Ti 1.24 2.71 4.43; Ti -0.56 -3.00 4.42; Ir 5.40 -0.01 -0.03; Ir -2.74 4.66 -0.06; Ir 2.69 1.56 -4.50; Ir -0.01 -3.15 -4.48; Ir -2.76 1.57 -4.50; Ti 2.47 -2.25 4.43; Ti 3.34 0.54 4.41; N -0.88 -1.33 5.59; N -0.02 1.56 5.63; N 2.05 -0.58 5.60; Ir -4.16 3.88 2.09; Ir 5.42 -1.57 -2.25; Ir 4.05 -3.94 -2.25; Ir 4.05 -0.80 -4.48; Ir -1.37 3.90 -4.47; Ir 1.33 3.92 -4.48; Ir -2.74 -3.12 -4.47; Ir 2.71 -3.16 -4.47; Ir -4.10 -0.78 -4.48; Ir -5.55 1.57 2.21; N -2.91 0.83 5.60; Ti -4.56 1.30 4.42; N 1.20 -3.48 5.53; Ir 5.44 -3.12 2.27; Ir -5.47 3.12 -2.27; N 2.91 2.26 5.59; Ir 0.00 -0.01 -6.70; Ti -1.27 0.34 6.78; Ti 4.19 3.36 4.42; Ti 1.76 -5.12 4.42; N -2.09 3.74 5.60; Ti 0.81 -1.81 6.76; Ti 1.65 1.08 6.78; Ti 5.42 -1.58 4.43; Ir -1.36 -2.33 -6.67; Ir -4.10 3.90 -4.47; N -1.71 -4.29 5.54; Ir -5.47 4.71 -0.11; Ir 1.38 -2.38 -6.68; Ir 2.70 -0.02 -6.71; Ir -1.39 2.32 -6.71; Ir 1.32 2.37 -6.71; Ir -5.48 1.55 -4.47; Ir -2.76 -0.01 -6.71; N 4.14 -2.77 5.57; N 5.03 0.11 5.57; Ti -0.45 3.25 6.79; Ti -2.13 -2.56 6.78; Ir 5.42 -3.15 -4.48; Ti 4.62 -4.45 4.41; Ti 3.75 -1.08 6.80; Ti -3.36 2.53 6.77; N -4.98 3.02 5.54; N 0.40 -0.13 8.04; Ir 6.76 -3.92 -2.26; Ir -4.13 2.32 -6.67; Ir 4.08 -2.38 -6.69; Ir -6.84 3.99 2.09; Ir -4.10 -2.34 -6.69; Ir -0.02 4.71 -6.71; Ti -0.02 -4.72 6.73; Ti 2.91 -3.98 6.78; Ti 4.60 1.79 6.78; N -2.52 -0.87 8.02; N -1.69 2.03 8.04; N -0.44 -3.03 8.00; Ir -2.72 4.66 -6.67; N 1.23 2.76 8.04; Ir -5.48 -0.02 -6.70; N 2.48 -2.29 8.01; N 3.33 0.60 8.02; Ir -6.83 3.92 -4.46; Ir 0.07 -1.59 -8.96; Ir -1.35 0.76 -9.02; Ir 1.34 0.81 -9.02; N 7.08 -2.10 5.57; N -4.61 1.32 8.01; Ir 8.11 -4.68 -0.07; Ti -0.85 -1.35 9.27; Ti -0.02 1.56 9.30; Ti 7.47 -3.81 4.42; Ir -2.69 -1.54 -8.98; Ti 2.09 -0.60 9.26; Ir 2.72 -1.65 -8.97; Ti 5.82 -3.28 6.80; Ti 6.68 -0.38 6.79; Ir -0.05 3.11 -9.02; N 4.17 3.49 8.00; N 1.65 -5.20 8.00; Ti -2.95 0.81 9.26; N 6.24 -5.00 5.61; Ir -5.46 4.71 -6.63; N 5.42 -1.58 8.02; Ir -6.87 2.34 -6.67; Ir -2.79 3.05 -8.96; Ir -4.17 0.79 -8.97; Ti 1.23 -3.51 9.25; Ti 2.91 2.30 9.27; N 4.57 -4.48 8.03; Ti 4.15 -2.78 9.24; Ti 5.01 0.12 9.24; Ir -1.37 5.42 -8.98; N -1.23 0.31 10.50; N 0.84 -1.83 10.44; Ir -5.46 -1.58 -9.01; N 1.67 1.13 10.50; Ir -5.53 3.16 -8.84; N -2.09 -2.58 10.43; Ti -5.03 3.01 9.25; N -0.49 3.23 10.50; Ir -4.09 5.41 -8.84; N 3.76 -1.07 10.46; N -3.39 2.51 10.44; Ti -0.93 -1.33 -11.16; Ti -0.02 1.56 -11.17; Ir -6.88 0.80 -8.98; Ti 2.05 -0.57 -11.15; Ti 3.31 -5.69 9.27; N -0.02 -4.72 10.41; N 2.87 -3.99 10.43; Ti -2.90 0.83 -11.15; N 4.60 1.83 10.43; Ir -8.18 4.75 -6.67; N 7.50 -3.77 8.01; Ti 7.93 -5.46 6.77; Ti 7.09 -2.08 9.24; Ti -2.07 3.79 -11.16; Ti -3.83 -2.09 -11.16; Ti 0.78 4.42 -11.15; Ti 6.24 -4.95 9.26; Ti 4.16 -2.73 -11.16; N 5.80 -3.28 10.46; Ir -6.76 5.53 -8.84; N 6.69 -0.40 10.46; Ti -4.91 2.96 -11.16; Ir -8.22 3.21 -8.96; Ti -5.83 0.08 -11.16; Ti -4.23 6.04 -11.16; Ti 9.18 -4.25 9.25; Ti -7.94 2.22 -11.16; Ir -9.49 5.54 -8.97; N 7.93 -5.42 10.44; Ti -7.24 5.09 -11.16"}, "run_times": ["relaxations with the learned potential PET-MAD, which propose the guest's sites, 3 runs (108 to 187 atoms): 167 to 253 s each on 16 vCPUs (AMD EPYC).", "r²SCAN relaxation, 4 runs (108 to 109 atoms): 135 to 568 s each on 8 vCPUs (AMD EPYC).", "r²SCAN single point, with a search for lower electronic states, in the DFT code, 7 runs (108 to 187 atoms): 302 to 6,570 s each on 16 vCPUs (AMD EPYC, Intel Xeon).", "r²SCAN single point, with a search for lower electronic states, in the DFT code, 2 runs (108 to 187 atoms): 42 to 132 s each on one H200.", "PBEsol stresses of the perfect crystal, for its lattice, in the DFT code (1 atoms): 5 s on 16 vCPUs (AMD EPYC).", "PBEsol single point, with a search for lower electronic states, in the DFT code, 2 runs (108 to 187 atoms): 157 to 1,366 s each on 16 vCPUs (AMD EPYC, Intel Xeon).", "PBEsol single point, with a search for lower electronic states, in the DFT code, 3 runs (108 to 187 atoms): 21 to 77 s each on one H200.", "RPBE stresses of the perfect crystal, for its lattice, in the DFT code (1 atoms): 5 s on 16 vCPUs (AMD EPYC).", "RPBE single point, with a search for lower electronic states, in the DFT code, 2 runs (108 to 187 atoms): 113 to 1,443 s each on 16 vCPUs (AMD EPYC, Intel Xeon).", "RPBE single point, with a search for lower electronic states, in the DFT code, 3 runs (108 to 187 atoms): 22 to 76 s each on one H200.", "r²SCAN relaxation, 2 runs (187 atoms): 16 to 57 s each on one H200.", "r²SCAN relaxation, 8 runs (187 atoms): 206 to 401 s each on 16 vCPUs (AMD EPYC, Intel Xeon).", "r²SCAN single point, with a search for lower electronic states, in the DFT code, in which at least one calculation stopped for want of memory (187 atoms): 5,978 s on 16 vCPUs (Intel Xeon).", "r²SCAN single point, with a search for lower electronic states, in the DFT code (187 atoms): 2,855 s on 32 vCPUs (AMD EPYC 9755).", "r²SCAN relaxation, 4 runs (187 to 188 atoms): 1,883 to 3,307 s each on 32 vCPUs (Intel Xeon).", "r²SCAN single point, with a search for lower electronic states, in the DFT code, 4 runs (187 to 188 atoms): 152 to 507 s each on one H100.", "r²SCAN relaxation (188 atoms): 61 s on one H100.", "PBEsol single point, with a search for lower electronic states, in the DFT code, 2 runs (187 to 188 atoms): 49 to 140 s each on one H100.", "RPBE single point, with a search for lower electronic states, in the DFT code, 2 runs (187 to 188 atoms): 61 to 169 s each on one H100."]}